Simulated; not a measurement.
{"formula": "La4Ni3Au", "space_group": "Pmm2", "property": "electric field gradients and quadrupole couplings", "method": {"name": "r²SCAN", "program": "our DFT code", "known_error": "These runs use's own PAW data, which differ from the ground state's."}, "notes": ["The gradients are for atoms at rest. Vzz is the tensor's principal value of largest size. A coupling is the size of eQVzz/h, for the isotope's tabulated quadrupole moment Q (Stone, IAEA, INDC(NDS)-0833, 2021). A site's number counts its element's sites in the structure's order.", "Spin–orbit coupling is left out, which can move the gradients at and beside Au. In our tests it moved some heavy elements' by next to nothing, and Bi's in Bi₂Se₃ by over half."], "caution": "Some of these results are doubtful; see the notes after them.", "structure": {"cell": {"a": 3.966, "b": 4.622, "c": 10.488}, "sites": [["La", "1a", 0, 0, 0], ["La", "1b", 0, 0.5, 0.2922], ["La", "1c", 0.5, 0, 0.4956], ["La", "1d", 0.5, 0.5, 0.7551], ["Ni", "1a", 0, 0, 0.6992], ["Ni", "1b", 0, 0.5, 0.5612], ["Ni", "1c", 0.5, 0, 0.22], ["Au", "1d", 0.5, 0.5, 0.0623]], "relaxed_in": "r²SCAN", "starting_structure": "a calculated one from the Alexandria database"}, "values": {"sites": {"La1": {"Vzz_1e21_V_per_m2": -4.75, "asymmetry": 0.92, "isotope": "139La", "quadrupole_coupling_size_MHz": 23.6, "highest_NQR_line_MHz": 4.61}, "La2": {"Vzz_1e21_V_per_m2": 4.88, "asymmetry": 0.26, "isotope": "139La", "quadrupole_coupling_size_MHz": 24.3, "highest_NQR_line_MHz": 5.17}, "La3": {"Vzz_1e21_V_per_m2": 7.7, "asymmetry": 0.13, "isotope": "139La", "quadrupole_coupling_size_MHz": 38.4, "highest_NQR_line_MHz": 8.21}, "La4": {"Vzz_1e21_V_per_m2": -2.64, "asymmetry": 0.67, "isotope": "139La", "quadrupole_coupling_size_MHz": 13.2, "highest_NQR_line_MHz": 2.69}, "Ni1": {"Vzz_1e21_V_per_m2": -3.33, "asymmetry": 0.82, "isotope": "61Ni", "quadrupole_coupling_size_MHz": 13.0, "highest_NQR_line_MHz": 7.22}, "Ni2": {"Vzz_1e21_V_per_m2": -5.46, "asymmetry": 0.58, "isotope": "61Ni", "quadrupole_coupling_size_MHz": 21.4, "highest_NQR_line_MHz": 11.3}, "Ni3": {"Vzz_1e21_V_per_m2": -3.37, "asymmetry": 0.63, "isotope": "61Ni", "quadrupole_coupling_size_MHz": 13.2, "highest_NQR_line_MHz": 7.02}, "Au": {"Vzz_1e21_V_per_m2": 24.1, "asymmetry": 0.37, "Vzz_axis": "along a", "isotope": "197Au", "quadrupole_coupling_size_MHz": 318, "highest_NQR_line_MHz": 163}}}, "ground_state": {"method": "r²SCAN", "program": "our DFT code", "energy_above_hull_meV_per_atom": 22, "magnetic_order": "none"}, "notes_on_the_results": {"notes": ["By Löwdin's projections in our DFT code, Au's d orbitals hold 9.54 electrons, and dxy + dx²−y² − (dxz + dyz)/2 − dz² is −0.01, with z along the axis of Vzz. These counts move charge from anions to cations, so they compare only between sites with like neighbours, and to about 0.03 electron. A positive imbalance makes Vzz more positive, but uneven p orbitals, which aren't counted, often outweigh it.", "The gradient at Au is less sure than the known error says. Those of linear gold(I) were 11 to 38% too small, and those of square-planar gold(III) up to 1.9 mm/s off, most of all where the measured one is near zero.", "The gradient at Ni1, Ni2 and Ni3 is less sure than the known error says. In our repeats of gradients over 0.3 × 10²¹ V/m² that passed our other checks, our DFT code's and VASP's sizes differed by over a quarter at 17 of 48 sites of Ni, against 4% of the sites of most other elements.", "At La1, La2, La3, La4, Ni1, Ni2 and Ni3, a coarser mesh of k-points may change the gradient by up to a quarter, or by 0.04 × 10²¹ V/m² where it is small.", "Where the asymmetry is near 1, Vzz's sign and axis say little."]}, "run_times": {"this_property": ["Our DFT code, r²SCAN single point with electric field gradients (8 atoms, 2,112 k-points): 39 s on 16 vCPUs (Intel Xeon).", "Our DFT code, r²SCAN single point with electric field gradients on a coarser k-mesh as a check (8 atoms, 990 k-points): 3.0 min on 4 vCPUs (Intel Xeon).", "Our DFT code, r²SCAN single point (8 atoms, 480 k-points): 88 s on 4 vCPUs (AMD EPYC).", "Together these used 28 vCPU-minutes."]}}